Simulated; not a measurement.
{"formula": "FeRu3Ga2", "space_group": "P4/mmm", "property": "relaxed structure and formation energy", "method": {"name": "r²SCAN", "program": "dft", "known_error": "On magnetic metals in our tests, it missed measured formation enthalpies by 0.08 eV per atom and volumes by 2% on average. Its competing phases and elements may have used any of our builds. Put on one zero, their energies agreed within 0.13 meV per atom in nine of ten, but about one magnetic run in fifty ended in another state."}, "notes": ["A learned potential took the relaxation's first steps, and DFT finished it. No distortion of lower symmetry was looked for, except any that an order of spins or orbitals brings, so the crystal may be unstable against one.", "The hull is built from a list of measured and predicted phases of these elements, in the same method. Most of those were relaxed by a learned potential and then loosely by DFT, which in a few left the potential's cell as it was.", "In our tests the cohesive energies of 22 transition metals missed by 0.4 eV per atom on average, and a compound carries its elements' errors in proportion.", "The states at the Fermi level are averaged over about 0.1 eV.", "A label such as Ru1 counts that element's sites, in the structure's order.", "Our list of phases has no other structure of this formula, so none was compared.", "r²SCAN puts the magnetic metals Cr, Fe and Co too low in energy beside many of their compounds, so one that has been made can seem unstable, most of all where that element is among its competing phases. In our tests, the formation energies of CoSb, Co₂P, Zr₂Co, HfCo₂, FeGe, FeSi and Cr₃Si lay about 0.1 to 0.2 eV per atom above measured ones, but those of Pt's alloys with Cr or Fe (CrPt₃, FePt, FePt₃ and Fe₃Pt) lay about as far below.", "r²SCAN can give a metal moments that are too large, or that the real one lacks, and can choose the wrong order."], "structure": {"cell": {"a": 2.985, "c": 8.945}, "sites": [["Fe", "1a", 0, 0, 0], ["Ru", "1d", 0.5, 0.5, 0.5], ["Ru", "2h", 0.5, 0.5, 0.163], ["Ga", "2g", 0, 0, 0.3333]], "relaxed_in": "r²SCAN", "before_relaxation": {"source": "a calculated one from the Alexandria database", "space_group": "P4/mmm", "cell": {"a": 3.015, "c": 9.001}, "sites": [["Fe", "1a", 0, 0, 0], ["Ru", "1d", 0.5, 0.5, 0.5], ["Ru", "2h", 0.5, 0.5, 0.161], ["Ga", "2g", 0, 0, 0.3325]]}}, "values": {"formation_energy_eV_per_atom": -0.227, "energy_above_hull_meV_per_atom": 34, "cohesive_energy_eV_per_atom": 5.1, "band_gap_eV": 0.0, "states_at_fermi_level_per_eV_per_atom": 0.77, "unenhanced_sommerfeld_coefficient_mJ_per_K2_per_mol_of_atoms": 1.83, "density_g_per_cm3": 10.39, "volume_Å3_per_atom": 13.28, "magnetic_order": "antiferromagnetic", "kind_of_order_is_decided_in_this_method": true, "net_moment_μB_per_formula_unit": 0.0, "dimensions_of_bonding": 3, "is_polar": false, "nearest_neighbours_Å": {"Fe–Ru": 2.57, "Ru–Ga": 2.58}, "neighbours": {"Fe": "8 Ru at 2.57 Å, 2 Ga at 2.98 Å and 4 Fe at 2.98 Å", "Ru1": "8 Ga at 2.58 Å and 6 Ru (4 at 2.98 and 2 at 3.01 Å)", "Ru2": "4 Fe at 2.57 Å, 4 Ga at 2.60 Å and 6 Ru (1 at 2.92, 4 at 2.98 and 1 at 3.01 Å)", "Ga": "8 Ru (4 at 2.58 and 4 at 2.60 Å), 1 Fe at 2.98 Å and 5 Ga at 2.98 Å"}, "lowest_mixture_of_other_formulas": [{"formula": "FeRu4Ga3", "space_group": "I4/mmm", "share_of_atoms": 0.667, "formation_energy_eV_per_atom": -0.28, "structure_is_by_analogy": true}, {"formula": "Ru2FeGa", "space_group": "Fm-3m", "share_of_atoms": 0.333, "formation_energy_eV_per_atom": -0.226, "structure_is_from": "the Materials Project"}], "energy_above_that_mixture_meV_per_atom": 34}, "notes_on_the_results": {"notes": ["The formation energy is relative to ferromagnetic bcc Fe, hcp Ru and α-Ga."]}, "run_times": {"relaxation_and_ground_state": ["The learned potential PET-OMat, first guess at the structure, which DFT may not use (6 atoms): 7 s on 4 vCPUs (AMD EPYC).", "r²SCAN single point, 11 runs: from 7 s (6 atoms, 588 k-points, light settings) to 26 s (6 atoms, 1,152 k-points, spin-polarised) on 4 vCPUs (AMD EPYC), summing to 2.5 min.", "r²SCAN single point, 5 runs (spin-polarised): from 10 s (12 atoms, 400 k-points, light settings) to 33 s (24 atoms, 300 k-points) on 16 vCPUs, summing to 91 s.", "r²SCAN relaxation, 3 runs (spin-polarised, 5 steps): from 9 s (6 atoms, 486 k-points) to 35 s (24 atoms, 126 k-points) on 16 vCPUs (AMD EPYC), summing to 63 s.", "r²SCAN single point with band energies (24 atoms, 300 k-points, bands at 156 k-points, spin-polarised): 91 s on 16 vCPUs (Intel Xeon).", "Together these used 76 vCPU-minutes."]}}